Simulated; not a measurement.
{"formula": "BaCaTe2", "space_group": "R-3m", "property": "lattice thermal conductivity", "of": {"temperature_K": 600}, "method": {"name": "the phonons' Boltzmann equation with three-phonon, four-phonon and isotope scattering, and wave-like tunnelling between branches, on forces from r²SCAN+rVV10", "program": "The DFT code, phono3py 4.13 and FourPhonon 1.3, with our own scripts for the force constants", "known_error": "In our test of r²SCAN near 300 K on 44 crystals that are bonded in three dimensions, it lay typically 13% above single crystals' measured values and 50% above polycrystals', and one in ten was off by a factor of 2."}, "notes": ["Ba and Ca are ordered here on sites with like surroundings, over which a real sample may mix them at random. The conductivity is the ordered model's. Scattering by disorder is left out, so the disordered alloy's may be several times lower, above all where it mixes unlike masses.", "The conductivity is a mean over directions, for the perfect lattice as it is at 0 K, whether or not that survives to this temperature.", "The force constants were fitted to the forces in 108 randomly displaced supercells, with Born charges found by perturbation theory with r²SCAN.", "The strongest bonds set the cubic forces' share, which says little of a loosely held atom.", "The carriers' medians are weighted by the heat that each mode carries, and that of the free path needn't be the product of the other two. These medians follow whichever modes still carry the heat, so more scattering can raise them.", "Branches are counted from the lowest at each wavevector.", "The phonons' mesh has 3,249 wavevectors, and a listed mode's share of the heat is that of all its equivalent wavevectors together. The modes nearest Γ also stand for the longer waves that the mesh misses, so their shares, and those of the lowest frequencies, depend on the mesh. The four-phonon rates are sampled at random, so the lifetime and share of a mode that is scattered mostly that way can be far off.", "Tunnelling between branches is in the conductivity, and is left out of the shares of the heat and of the medians.", "Wavevectors q are in the reciprocal axes of the conventional cell.", "The values leave out spin–orbit coupling.", "The remaining notes are on the crystal's structure and ground state.", "The gap in r²SCAN+rVV10 is typically 20 to 30% too narrow, by our tests.", "With spin–orbit coupling a gap in r²SCAN+rVV10 is usually too narrow, so it needn't be nearer the real one than the gap without."], "values": {"conductivity_W_per_m_K": 2.1, "conductivity_by_axis_W_per_m_K": {"a": 2.0, "b": 2.0, "c": 2.4}, "isotopically_pure_conductivity_W_per_m_K": 2.2, "conductivity_in_100_nm_grains_W_per_m_K": 1.7, "conductivity_by_axis_within_one_100_nm_grain_W_per_m_K": {"a": 1.7, "b": 1.7, "c": 1.9}, "frequency_below_which_heat_is_carried_in_100_nm_grains_cm-1": {"50%": 52, "90%": 92}, "percent_of_heat_by_the_lowest_three_branches_in_100_nm_grains": 70, "lattice_thermal_diffusivity_mm2_per_s": 1.9, "isochoric_heat_capacity_MJ_per_m3_K": 1.1, "heat_carriers": {"median_free_path_nm": 13, "median_speed_km_per_s": 1.7, "median_lifetime_ps": 6.8, "percent_of_heat_capacity_that_carries_half_the_heat": 4.9}, "frequency_below_which_heat_is_carried_cm-1": {"50%": 47, "90%": 89}, "percent_of_heat_by_frequency_cm-1": {"0 to 20": 14, "20 to 30": 11, "30 to 40": 15, "40 to 50": 16, "50 to 60": 14, "60 to 70": 7, "70 to 80": 6, "80 to 90": 8, "90 to 100": 5, "over 100": 5}, "percent_of_heat_by_branch": {"1": 32, "2": 23, "3": 19, "4": 8, "5": 7, "6": 4, "7 to 12": 5}, "modes_that_carry_the_most_heat": [{"branch": 1, "at": "q = (1/19, 1/19, 0)", "equivalent_wavevectors": 6, "frequency_cm-1": 13, "speed_km_per_s": 1.7, "lifetime_ps": 210, "percent_of_heat": 2.1}, {"branch": 3, "at": "q = (0, 0, 1/3)", "equivalent_wavevectors": 2, "frequency_cm-1": 17, "speed_km_per_s": 3.5, "lifetime_ps": 88, "percent_of_heat": 1.9}, {"branch": 1, "at": "q = (0, 1/19, 1/3)", "equivalent_wavevectors": 6, "frequency_cm-1": 12, "speed_km_per_s": 1.9, "lifetime_ps": 120, "percent_of_heat": 1.8}, {"branch": 1, "at": "q = (1/19, 1/19, 2/3)", "equivalent_wavevectors": 12, "frequency_cm-1": 21, "speed_km_per_s": 1.6, "lifetime_ps": 100, "percent_of_heat": 1.7}, {"branch": 2, "at": "q = (1/19, 0, 1/3)", "equivalent_wavevectors": 6, "frequency_cm-1": 12, "speed_km_per_s": 2.1, "lifetime_ps": 73, "percent_of_heat": 1.3}, {"branch": 3, "at": "q = (1/19, 0, 0)", "equivalent_wavevectors": 6, "frequency_cm-1": 16, "speed_km_per_s": 3.8, "lifetime_ps": 16, "percent_of_heat": 1.0}, {"branch": 1, "at": "q = (1/19, 0, 1/3)", "equivalent_wavevectors": 6, "frequency_cm-1": 12, "speed_km_per_s": 1.9, "lifetime_ps": 68, "percent_of_heat": 1.0}, {"branch": 1, "at": "q = (2/19, 1/19, 1/3)", "equivalent_wavevectors": 12, "frequency_cm-1": 21, "speed_km_per_s": 1.7, "lifetime_ps": 50, "percent_of_heat": 0.8}], "heat_capacity_weighted_anharmonic_linewidth_percent_of_frequency": 3.6, "that_linewidth_without_four_phonon_scattering_percent": 2.1, "cubic_forces_at_classical_thermal_displacements_percent_of_harmonic": 29, "four_phonon_percent_of_heat_carrying_phonons_scattering": 18, "tunnelling_percent_of_conductivity": 5}, "structure": {"cell": {"a": 4.718, "c": 23.214}, "sites": [["Ba", "3a", 0, 0, 0], ["Ca", "3b", 0, 0, 0.5], ["Te", "6c", 0, 0, 0.2415]], "relaxed_in": "r²SCAN+rVV10", "starting_structure": "a calculated one from the Alexandria database"}, "ground_state": {"method": "r²SCAN+rVV10", "program": "dft", "energy_above_hull_meV_per_atom": 25, "magnetic_order": "none"}, "notes_on_the_results": {"notes": ["The conductivity would be 26% higher without four-phonon scattering, and 2% lower in the relaxation-time approximation.", "Our own correction for the longest sound waves, which phono3py's mesh samples poorly, gives 5% of the conductivity.", "The grains' walls are taken to scatter every phonon. The conductivity in grains includes 0.11 W/(m K) of tunnelling, which was calculated again with the walls' scattering added to the modes' widths. The values by axis within one grain include tunnelling.", "Tunnelling isn't calculated again for the mean values without four-phonon scattering and with one isotope of each element, but is held at 0.11 W/(m K).", "By the fitted force constants, the lowest optical mode at Γ is 86 cm⁻¹, moving the atoms mostly perpendicular to c, with 100% of its kinetic energy on Te; and the lowest mode of the waves that double the cell, at q = (0, 0, 3/2), is 46 cm⁻¹, moving the atoms mostly perpendicular to c, with 58% of its kinetic energy on Ba and 42% on Te. A mode can be low because its atoms are heavy, so these shares needn't show which atom is held most loosely.", "A separate calculation of its harmonic spectrum, by frozen waves, found no imaginary mode at its own wavevectors."]}, "run_times": {"this_property": ["Drawing of randomly displaced supercells: 1 s on 4 vCPUs (AMD EPYC).", "r²SCAN+rVV10 single point, 68 runs: from 11 s (16 atoms, 2×2×2 k-mesh) to 27 s (24 atoms, 2×2×2 k-mesh) on 4 vCPUs (AMD EPYC), summing to 23 min.", "r²SCAN+rVV10 single point, 44 runs: from 7 s (28 atoms, 8 k-points) to 23 s (32 atoms, 18 k-points) on 16 vCPUs (AMD EPYC), summing to 8.7 min.", "r²SCAN DFPT permittivity and Born charges with their ground state (4 atoms, 108 k-points, further k-points of its own for the field's response): 29 s on 4 vCPUs (AMD EPYC).", "phono3py and FourPhonon, phonon Boltzmann transport with three-phonon scattering and randomly sampled four-phonon processes, after a fit of force constants to given forces (4 atoms, 3,249 three-phonon q-points): 2.2 min on 16 vCPUs (AMD EPYC).", "Together these used 4.5 vCPU-hours."]}}